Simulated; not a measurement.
{"formula": "Li2US4", "space_group": "Imma", "property": "refractive index and optical absorption", "method": {"name": "r²SCAN by independent particles, moved to HSE06's gap, without excitons, local fields, phonons or spin–orbit coupling", "program": "dft", "known_error": "In our tests on 54 crystals with direct gaps over 1.2 eV, it missed the refractive index measured below the gap by 3% on average, while Abbe numbers were about a quarter too high, and absorption near the edge was often only half the measured."}, "notes": ["With an empty 5f shell, the real absorption can begin far under HSE06's gap. UO₃'s begins about 1 eV under it (Wei et al., Chem. Sci. 16, 6744, 2025), and uranyl salts absorb from 2.5 eV (Skrodzki et al., Sci. Rep. 8, 11629, 2018), though our HSE06 gives UO₂F₂ a gap of 5.0 eV. If p, d or f levels of uranium form a band edge, spin–orbit coupling mixes them, which can brighten a weak or forbidden transition, though not one that parity forbids. r²SCAN misplaces the f levels of uranium, so the transitions from or to them are unreliable.", "The onsets share the error of HSE06's gap. In our three tests on gaps that end in an empty f level, HSE06 without spin–orbit coupling lay 0 to 1.1 eV above the measured optical gap.", "The remaining notes are on the crystal's structure and ground state.", "With spin–orbit coupling a gap in r²SCAN is usually too narrow, so it needn't be nearer the real one than the gap without."], "caution": "Some of these results are doubtful; see the notes after them.", "values": {"refractive_index_at_long_wavelengths": 2.63, "electronic_permittivity": 6.95, "refractive_index_at_589_nm": 2.71, "refractive_index_at_589_nm_by_polarisation": {"along a": 2.75, "along b": 2.24, "along c": 3.13}, "birefringence_at_long_wavelengths": 0.436, "birefringence_at_589_nm": 0.894, "abbe_number": null, "onset_of_direct_absorption_at_1_per_μm_eV": 1.76, "onset_above_band_gap_eV": 0.16, "onset_of_direct_absorption_at_10_per_μm_eV": 1.85, "direct_absorption_at_589_nm_per_μm": 15, "efficiency_of_an_ideal_solar_cell_0.5_μm_thick_by_direct_absorption_percent": 25.1}, "structure": {"cell": {"a": 7.569, "b": 8.164, "c": 9.798}, "sites": [["Li", "4c", 0.25, 0.25, 0.25], ["Li", "4e", 0, 0.25, 0.665], ["U", "4a", 0, 0, 0], ["S", "8h", 0, 0.0303, 0.2471], ["S", "8i", 0.2189, 0.25, 0.9831]], "relaxed_in": "r²SCAN", "starting_structure": "a calculated one from the Alexandria database"}, "ground_state": {"method": "r²SCAN", "program": "dft", "energy_above_hull_meV_per_atom": 112, "magnetic_order": "none"}, "notes_on_the_results": {"notes": ["Every transition is moved up by 0.81 eV, which makes the least direct gap 1.67 eV, as in HSE06. The band gap in HSE06 is 1.61 eV, and without phonons nothing is absorbed between the two.", "The transition across r²SCAN's least direct gap, at Γ, is forbidden or nearly so: its Kane energy 2|p|²/m is under 0.01 eV. No transition at that point up to 3.0 eV higher has a mean Kane energy of 1 eV.", "The polarisations' onsets lie close together: their spread, from where one reaches 1 per μm to where all do, is 0.03 eV.", "Up to 9 eV, the mean ε₂, smoothed by 0.1 eV, has 5 peaks, of which the lowest in energy and the most prominent are 4.6 at 2.0 eV, 5.9 at 3.5 eV, 6.8 at 5.0 eV and 5.3 at 5.8 eV.", "Light of 589 nm lies above the direct gap, so the index there is the real part of a complex one, which we haven't tested and which can change fast with the wavelength. The mean index doesn't rise from 656 nm to 486, where it is 3.33 and 2.80, so it has no Abbe number.", "The mean indices, the absorption, its onsets and the efficiency are from n and k averaged over the three principal polarisations, whose permittivities are the eigenvalues of the complex tensor. The electronic permittivity is the mean of those eigenvalues in the static limit, and so needn't be the mean index squared. At 589 nm the three polarisations have indices of 2.24, 2.75 and 3.13, and coefficients 4πk/λ of 36, 4.5 and 4.7 per μm. Where the polarisations differ much, a real film or powder can be far from their mean, depending on its grains' size and orientation.", "Sunlight (AM1.5G) offers 25.3 mA/cm² above the band gap of 1.61 eV, of which a film 500 nm thick on a mirror, with no reflection at its front, absorbs 20.9 by direct transitions. With only the radiative loss of a perfect absorber with that gap, a film's efficiency would be 25.1%.", "Spin–orbit coupling, which is left out, narrows the least direct gap by 0.34 eV, and may move the onsets by as much. A solar cell's efficiency could be far from this one.", "The remaining notes are on the crystal's structure and ground state.", "At its size, the gap in r²SCAN is typically 20 to 40% too narrow, by our tests, and can be under half the real one."]}, "run_times": {"this_property": ["HSE06 single point with band energies (14 atoms, 4×4×4 k-mesh, bands at 3 k-points): 2.5 min on 16 vCPUs (Intel Xeon).", "r²SCAN single point with independent-particle optics (14 atoms, 5×5×5 k-mesh, 126 bands, k·p interpolation between the k-points): 2.0 min on 4 vCPUs (Intel Xeon).", "r²SCAN single point with independent-particle optics (14 atoms, 5×5×5 k-mesh, 1 k-point for the optics, 45 empty bands): 28 s on 4 vCPUs (Intel Xeon).", "Together these used 50 vCPU-minutes."]}}